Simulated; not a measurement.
{"material": "amorphous Ta₀.₉La₀.₁O₂.₄ on GaN", "family": "amorphous insulators on GaN and silicon carbide", "design": {"channel": "GaN", "host": "Ta", "guest": "La", "share": 0.1, "nitrogen": 0}, "what": "one periodic stack of amorphous Ta₀.₉La₀.₁O₂.₄ and GaN(0001), with two interfaces", "formula": "Ga120La3Ta27H18N120O81", "method": "Quenched from the melt with the learned potential PET-MAD, and partly relaxed in r²SCAN with the channel's inner planes held. The barriers use this stack's line-up, HSE06 edges for the channel, and dielectric-dependent PBE0 edges for the vibrating glass. The channel is two mirrored halves, whose backs are capped with hydrogen and face each other across a gap.", "check_against_measurements": {"summary": "Barriers for holes were compared with 18 photoemission values from three groups, mostly of simple oxides on GaN. A change of insulator within one group's values was 0.63 eV off, against 1.03 eV for predicting no change, but among the metal oxides alone it was hardly better than predicting no change. Barriers for electrons failed the same check (1.6 eV off, no better than no change), and oxynitrides, the interface's own dipole and the other properties are unchecked.", "properties": {"barrier for holes": {"bar": "missed, with an error in a change of 0.63 eV, where 0.5 was allowed and predicting no change gives 1.03", "least_change_taken_as_resolved": "0.65 eV"}}, "failed": {"barrier for electrons": "an error in a change of 1.63 eV, against a bar of 0.50 and 1.60 for predicting no change"}}, "known_limit": "Against 12 measured cases on GaN and SiC, ten of this method's conduction edges were within about 0.8 eV, as often high as low. MgO's was about 3 eV too low, and that of an oxide of Al and Ti 1.5 eV too high. So a change in the barrier for electrons between insulators was no better than predicting none.", "caveats": ["By our own rule, a cell is partly crystallised if its cations' strongest Bragg peak is over half a perfect crystal's. Glassy ones have 0.15 to 0.4 of it, and some lie between.", "The hybrid's gaps of these glasses can miss those of real films by about 2 eV either way. Silica's is 9.9 eV against a measured 8.9 (Afanas'ev and Stesmans, 2000), and MgO's barriers on GaN are 2.3 eV for holes and 0.1 for electrons, against a measured 1.2 and 2.8 (Supardan and colleagues, 2019)."], "against_photoemission": "This very pair wasn't compared. In the check's Ta₂O₅ on GaN, the insulator's conduction edge over the channel's valence edge is 0.78 eV above one group's measured value, and the barrier for holes is 0.44 eV above one group's measured value. This design may miss by another amount.", "quench_ps": 13.8, "partly_crystallised": false, "strongest_bragg_peak_of_the_cations": 0.231, "barriers_ev": {"electrons": 1.582, "holes": 0.836}, "r2scan_gap_at_one_k_point_ev": 2.185, "largest_force_left_ev_angstrom": 0.713, "structure_from_learned_potential": {"lattice_angstrom": [[9.567, 5.524, 0.0], [-9.567, 5.524, 0.0], [0.0, 0.0, 46.614]], "sites_fractional": [["Ga", 0.9897, 0.4949, 0.6013], ["Ga", 0.1599, 0.8341, 0.6032], ["Ga", 0.9939, 0.9995, 0.6009], ["Ga", 0.1599, 0.3347, 0.6019], ["Ga", 0.3287, 0.6658, 0.6027], ["Ga", 0.3278, 0.1658, 0.6017], ["Ga", 0.492, 0.4934, 0.5995], ["Ga", 0.6628, 0.8348, 0.6008], ["Ga", 0.4953, 0.0049, 0.6045], ["Ga", 0.6621, 0.3339, 0.5974], ["Ga", 0.829, 0.6667, 0.6009], ["Ga", 0.8311, 0.1629, 0.5984], ["N", 0.1601, 0.6656, 0.5902], ["N", 0.3282, 0.9973, 0.5886], ["N", 0.1614, 0.1688, 0.5888], ["N", 0.3265, 0.4997, 0.5875], ["N", 0.4936, 0.8361, 0.5897], ["N", 0.4918, 0.3286, 0.5861], ["N", 0.6596, 0.6643, 0.5887], ["N", 0.8289, 0.9959, 0.5859], ["N", 0.6627, 0.1637, 0.5879], ["N", 0.8296, 0.5022, 0.5869], ["N", 0.9969, 0.8335, 0.5875], ["N", 0.9965, 0.3333, 0.5867], ["Ga", 0.166, 0.667, 0.5471], ["Ga", 0.3329, 0.9994, 0.5468], ["Ga", 0.1661, 0.1673, 0.5465], ["Ga", 0.3318, 0.4999, 0.546], ["Ga", 0.4988, 0.8342, 0.547], ["Ga", 0.498, 0.3323, 0.5451], ["Ga", 0.6661, 0.6666, 0.5462], ["Ga", 0.8333, 0.9991, 0.5451], ["Ga", 0.6654, 0.1649, 0.5459], ["Ga", 0.8338, 0.501, 0.5454], ["Ga", 0.0004, 0.8336, 0.5461], ["Ga", 0.0004, 0.3337, 0.5455], ["N", 0.0, 0.5, 0.5325], ["N", 0.1667, 0.8333, 0.5325], ["N", 0.0, 0.0, 0.5325], ["N", 0.1667, 0.3333, 0.5325], ["N", 0.3333, 0.6667, 0.5325], ["N", 0.3333, 0.1667, 0.5325], ["N", 0.5, 0.5, 0.5325], ["N", 0.6667, 0.8333, 0.5325], ["N", 0.5, 0.0, 0.5325], ["N", 0.6667, 0.3333, 0.5325], ["N", 0.8333, 0.6667, 0.5325], ["N", 0.8333, 0.1667, 0.5325], ["Ga", 0.0, 0.5, 0.4905], ["Ga", 0.1667, 0.8333, 0.4905], ["Ga", 0.0, 0.0, 0.4905], ["Ga", 0.1667, 0.3333, 0.4905], ["Ga", 0.3333, 0.6667, 0.4905], ["Ga", 0.3333, 0.1667, 0.4905], ["Ga", 0.5, 0.5, 0.4905], ["Ga", 0.6667, 0.8333, 0.4905], ["Ga", 0.5, 0.0, 0.4905], ["Ga", 0.6667, 0.3333, 0.4905], ["Ga", 0.8333, 0.6667, 0.4905], ["Ga", 0.8333, 0.1667, 0.4905], ["N", 0.1667, 0.6667, 0.4767], ["N", 0.3333, 1.0, 0.4767], ["N", 0.1667, 0.1667, 0.4767], ["N", 0.3333, 0.5, 0.4767], ["N", 0.5, 0.8333, 0.4767], ["N", 0.5, 0.3333, 0.4767], ["N", 0.6667, 0.6667, 0.4767], ["N", 0.8333, 1.0, 0.4767], ["N", 0.6667, 0.1667, 0.4767], ["N", 0.8333, 0.5, 0.4767], ["N", 0.0, 0.8333, 0.4767], ["N", 1.0, 0.3333, 0.4767], ["Ga", 0.1667, 0.6667, 0.4348], ["Ga", 0.3333, 1.0, 0.4348], ["Ga", 0.1667, 0.1667, 0.4348], ["Ga", 0.3333, 0.5, 0.4348], ["Ga", 0.5, 0.8333, 0.4348], ["Ga", 0.5, 0.3333, 0.4348], ["Ga", 0.6667, 0.6667, 0.4348], ["Ga", 0.8333, 1.0, 0.4348], ["Ga", 0.6667, 0.1667, 0.4348], ["Ga", 0.8333, 0.5, 0.4348], ["Ga", 0.0, 0.8333, 0.4348], ["Ga", 1.0, 0.3333, 0.4348], ["N", 0.0, 0.5, 0.421], ["N", 0.1667, 0.8333, 0.421], ["N", 0.0, 0.0, 0.421], ["N", 0.1667, 0.3333, 0.421], ["N", 0.3333, 0.6667, 0.421], ["N", 0.3333, 0.1667, 0.421], ["N", 0.5, 0.5, 0.421], ["N", 0.6667, 0.8333, 0.421], ["N", 0.5, 0.0, 0.421], ["N", 0.6667, 0.3333, 0.421], ["N", 0.8333, 0.6667, 0.421], ["N", 0.8333, 0.1667, 0.421], ["Ga", 0.0, 0.5, 0.379], ["Ga", 0.1667, 0.8333, 0.379], ["Ga", 0.0, 0.0, 0.379], ["Ga", 0.1667, 0.3333, 0.379], ["Ga", 0.3333, 0.6667, 0.379], ["Ga", 0.3333, 0.1667, 0.379], ["Ga", 0.5, 0.5, 0.379], ["Ga", 0.6667, 0.8333, 0.379], ["Ga", 0.5, 0.0, 0.379], ["Ga", 0.6667, 0.3333, 0.379], ["Ga", 0.8333, 0.6667, 0.379], ["Ga", 0.8333, 0.1667, 0.379], ["N", 0.1667, 0.6667, 0.3653], ["N", 0.3333, 1.0, 0.3653], ["N", 0.1667, 0.1667, 0.3653], ["N", 0.3333, 0.5, 0.3653], ["N", 0.5, 0.8333, 0.3653], ["N", 0.5, 0.3333, 0.3653], ["N", 0.6667, 0.6667, 0.3653], ["N", 0.8333, 1.0, 0.3653], ["N", 0.6667, 0.1667, 0.3653], ["N", 0.8333, 0.5, 0.3653], ["N", 0.0, 0.8333, 0.3653], ["N", 1.0, 0.3333, 0.3653], ["H", 0.3333, 1.0, 0.3434], ["H", 0.1667, 0.1667, 0.3434], ["H", 0.3333, 0.5, 0.3434], ["H", 0.5, 0.8333, 0.3434], ["H", 0.6667, 0.6667, 0.3434], ["H", 0.6667, 0.1667, 0.3434], ["H", 0.8333, 0.5, 0.3434], ["H", 0.0, 0.8333, 0.3434], ["H", 1.0, 0.3333, 0.3434], ["Ga", 0.0035, 0.5037, 0.0016], ["Ga", 0.1705, 0.8359, 0.0023], ["Ga", 0.0021, 0.9987, 0.9993], ["Ga", 0.1668, 0.3294, 0.0025], ["Ga", 0.3438, 0.6611, 0.9985], ["Ga", 0.3391, 0.1721, 0.0021], ["Ga", 0.5054, 0.5053, 0.998], ["Ga", 0.6636, 0.8246, 0.997], ["Ga", 0.4931, 0.9901, 0.9979], ["Ga", 0.6678, 0.3349, 0.9991], ["Ga", 0.8398, 0.6694, 0.9988], ["Ga", 0.8318, 0.1656, 0.0067], ["N", 0.1708, 0.6683, 0.0145], ["N", 0.3378, 0.0043, 0.0141], ["N", 0.1653, 0.1625, 0.0143], ["N", 0.3308, 0.4915, 0.0148], ["N", 0.5043, 0.8341, 0.0135], ["N", 0.5048, 0.3374, 0.0142], ["N", 0.6759, 0.6684, 0.0137], ["N", 0.8344, 0.9983, 0.0122], ["N", 0.6618, 0.1615, 0.0123], ["N", 0.835, 0.5013, 0.0133], ["N", 0.0024, 0.8356, 0.0139], ["N", 0.9995, 0.3321, 0.0148], ["Ga", 0.1681, 0.667, 0.0558], ["Ga", 0.3345, 0.0007, 0.0559], ["Ga", 0.1663, 0.1658, 0.0561], ["Ga", 0.3342, 0.5, 0.0558], ["Ga", 0.5007, 0.8332, 0.055], ["Ga", 0.5011, 0.3353, 0.0555], ["Ga", 0.6677, 0.6666, 0.055], ["Ga", 0.8329, 0.9971, 0.0556], ["Ga", 0.6635, 0.1657, 0.0556], ["Ga", 0.8331, 0.5008, 0.0553], ["Ga", 0.9997, 0.833, 0.0557], ["Ga", 0.0014, 0.3346, 0.0569], ["N", 0.0, 0.5, 0.0694], ["N", 0.1667, 0.8333, 0.0694], ["N", 0.0, 0.0, 0.0694], ["N", 0.1667, 0.3333, 0.0694], ["N", 0.3333, 0.6667, 0.0694], ["N", 0.3333, 0.1667, 0.0694], ["N", 0.5, 0.5, 0.0694], ["N", 0.6667, 0.8333, 0.0694], ["N", 0.5, 0.0, 0.0694], ["N", 0.6667, 0.3333, 0.0694], ["N", 0.8333, 0.6667, 0.0694], ["N", 0.8333, 0.1667, 0.0694], ["Ga", 0.0, 0.5, 0.1114], ["Ga", 0.1667, 0.8333, 0.1114], ["Ga", 0.0, 0.0, 0.1114], ["Ga", 0.1667, 0.3333, 0.1114], ["Ga", 0.3333, 0.6667, 0.1114], ["Ga", 0.3333, 0.1667, 0.1114], ["Ga", 0.5, 0.5, 0.1114], ["Ga", 0.6667, 0.8333, 0.1114], ["Ga", 0.5, 0.0, 0.1114], ["Ga", 0.6667, 0.3333, 0.1114], ["Ga", 0.8333, 0.6667, 0.1114], ["Ga", 0.8333, 0.1667, 0.1114], ["N", 0.1667, 0.6667, 0.1252], ["N", 0.3333, 1.0, 0.1252], ["N", 0.1667, 0.1667, 0.1252], ["N", 0.3333, 0.5, 0.1252], ["N", 0.5, 0.8333, 0.1252], ["N", 0.5, 0.3333, 0.1252], ["N", 0.6667, 0.6667, 0.1252], ["N", 0.8333, 1.0, 0.1252], ["N", 0.6667, 0.1667, 0.1252], ["N", 0.8333, 0.5, 0.1252], ["N", 0.0, 0.8333, 0.1252], ["N", 1.0, 0.3333, 0.1252], ["Ga", 0.1667, 0.6667, 0.1671], ["Ga", 0.3333, 1.0, 0.1671], ["Ga", 0.1667, 0.1667, 0.1671], ["Ga", 0.3333, 0.5, 0.1671], ["Ga", 0.5, 0.8333, 0.1671], ["Ga", 0.5, 0.3333, 0.1671], ["Ga", 0.6667, 0.6667, 0.1671], ["Ga", 0.8333, 1.0, 0.1671], ["Ga", 0.6667, 0.1667, 0.1671], ["Ga", 0.8333, 0.5, 0.1671], ["Ga", 0.0, 0.8333, 0.1671], ["Ga", 1.0, 0.3333, 0.1671], ["N", 0.0, 0.5, 0.1809], ["N", 0.1667, 0.8333, 0.1809], ["N", 0.0, 0.0, 0.1809], ["N", 0.1667, 0.3333, 0.1809], ["N", 0.3333, 0.6667, 0.1809], ["N", 0.3333, 0.1667, 0.1809], ["N", 0.5, 0.5, 0.1809], ["N", 0.6667, 0.8333, 0.1809], ["N", 0.5, 0.0, 0.1809], ["N", 0.6667, 0.3333, 0.1809], ["N", 0.8333, 0.6667, 0.1809], ["N", 0.8333, 0.1667, 0.1809], ["Ga", 0.0, 0.5, 0.2229], ["Ga", 0.1667, 0.8333, 0.2229], ["Ga", 0.0, 0.0, 0.2229], ["Ga", 0.1667, 0.3333, 0.2229], ["Ga", 0.3333, 0.6667, 0.2229], ["Ga", 0.3333, 0.1667, 0.2229], ["Ga", 0.5, 0.5, 0.2229], ["Ga", 0.6667, 0.8333, 0.2229], ["Ga", 0.5, 0.0, 0.2229], ["Ga", 0.6667, 0.3333, 0.2229], ["Ga", 0.8333, 0.6667, 0.2229], ["Ga", 0.8333, 0.1667, 0.2229], ["N", 0.1667, 0.6667, 0.2366], ["N", 0.3333, 1.0, 0.2366], ["N", 0.1667, 0.1667, 0.2366], ["N", 0.3333, 0.5, 0.2366], ["N", 0.5, 0.8333, 0.2366], ["N", 0.5, 0.3333, 0.2366], ["N", 0.6667, 0.6667, 0.2366], ["N", 0.8333, 1.0, 0.2366], ["N", 0.6667, 0.1667, 0.2366], ["N", 0.8333, 0.5, 0.2366], ["N", 0.0, 0.8333, 0.2366], ["N", 1.0, 0.3333, 0.2366], ["H", 0.3333, 1.0, 0.2585], ["H", 0.1667, 0.1667, 0.2585], ["H", 0.3333, 0.5, 0.2585], ["H", 0.5, 0.8333, 0.2585], ["H", 0.6667, 0.6667, 0.2585], ["H", 0.6667, 0.1667, 0.2585], ["H", 0.8333, 0.5, 0.2585], ["H", 0.0, 0.8333, 0.2585], ["H", 1.0, 0.3333, 0.2585], ["O", 0.2685, 0.3975, 0.6978], ["O", 0.9874, 0.4279, 0.6974], ["O", 0.6404, 0.3344, 0.6357], ["Ta", 0.3491, 0.5023, 0.6614], ["O", 0.3733, 0.8493, 0.9024], ["Ta", 0.6617, 0.8515, 0.7676], ["O", 0.002, 0.9257, 0.8133], ["O", 0.3232, 0.6606, 0.719], ["O", 0.5108, 0.7561, 0.8554], ["O", 0.7536, 0.4797, 0.7958], ["O", 0.136, 0.9848, 0.6888], ["O", 0.496, 0.6133, 0.6863], ["Ta", 0.3662, 0.6756, 0.8835], ["O", 0.2378, 0.36, 0.8229], ["O", 0.6777, 0.872, 0.6394], ["O", 0.8509, 0.8855, 0.6881], ["Ta", 0.6072, 0.674, 0.9408], ["Ta", 0.2972, 0.0137, 0.6691], ["O", 0.1765, 0.8588, 0.9625], ["O", 0.9572, 0.1567, 0.6857], ["O", 0.9863, 0.4652, 0.9629], ["O", 0.3043, 0.6594, 0.8052], ["O", 0.7318, 0.8439, 0.9583], ["O", 0.355, 0.9079, 0.697], ["O", 0.3317, 0.6412, 0.642], ["O", 0.1478, 0.0336, 0.7551], ["O", 0.8604, 0.4297, 0.8511], ["O", 0.3164, 0.4898, 0.8734], ["Ta", 0.196, 0.1608, 0.9381], ["O", 0.4373, 0.9234, 0.9604], ["O", 0.621, 0.9226, 0.6937], ["O", 0.0378, 0.42, 0.791], ["O", 0.7135, 0.4068, 0.6881], ["O", 0.9472, 0.3006, 0.9175], ["Ta", 0.1665, 0.9933, 0.7921], ["O", 0.148, 0.8494, 0.644], ["O", 0.2027, 0.0257, 0.916], ["O", 0.5737, 0.4947, 0.9602], ["O", 0.3007, 0.1325, 0.6402], ["O", 0.5585, 0.7252, 0.7374], ["La", 0.5485, 0.0754, 0.8003], ["O", 0.5412, 0.5367, 0.8363], ["O", 0.5463, 0.2551, 0.8358], ["O", 0.6659, 0.7045, 0.7885], ["O", 0.2073, 0.5739, 0.913], ["O", 0.948, 0.4383, 0.6392], ["Ta", 0.4399, 0.3344, 0.8279], ["O", 0.8137, 0.5054, 0.7423], ["Ta", 0.0966, 0.4294, 0.9391], ["O", 0.8321, 0.9742, 0.7532], ["Ta", 0.1769, 0.301, 0.8674], ["O", 0.1831, 0.2774, 0.9089], ["O", 0.1517, 0.3168, 0.9619], ["O", 0.307, 0.154, 0.8075], ["O", 0.7514, 0.1859, 0.6765], ["O", 0.9446, 0.845, 0.8972], ["O", 0.7923, 0.8005, 0.8481], ["La", 0.0273, 0.0714, 0.7224], ["O", 0.6715, 0.319, 0.9605], ["O", 0.8489, 0.6855, 0.64], ["O", 0.4949, 0.7, 0.9148], ["O", 0.6289, 0.8951, 0.8062], ["Ta", 0.4117, 0.5322, 0.724], ["O", 0.3401, 0.2126, 0.9632], ["O", 0.143, 0.8726, 0.8517], ["O", 0.2545, 0.6351, 0.9625], ["O", 0.4464, 0.1749, 0.6885], ["O", 0.4789, 0.3984, 0.7882], ["Ta", 0.2188, 0.7671, 0.8282], ["O", 0.0544, 0.089, 0.862], ["Ta", 0.6091, 0.2261, 0.667], ["O", 0.9711, 0.9749, 0.6399], ["O", 0.5692, 0.2339, 0.7607], ["Ta", 0.6265, 0.73, 0.8289], ["Ta", 0.9914, 0.9045, 0.8572], ["O", 0.2189, 0.6636, 0.8596], ["Ta", 0.0195, 0.8289, 0.9333], ["O", 0.5331, 0.4642, 0.7329], ["La", 0.4263, 0.0826, 0.8779], ["Ta", 0.9661, 0.8317, 0.6638], ["Ta", 0.7777, 0.9938, 0.6684], ["Ta", 0.2823, 0.7879, 0.9393], ["O", 0.2879, 0.4581, 0.7584], ["O", 0.0375, 0.0113, 0.9579], ["O", 0.0996, 0.7322, 0.9183], ["Ta", 0.2219, 0.4745, 0.7945], ["O", 0.7773, 0.2431, 0.8046], ["O", 0.5318, 0.9297, 0.7541], ["O", 0.9591, 0.6974, 0.6939], ["O", 0.3999, 0.9387, 0.8374], ["O", 0.489, 0.045, 0.6445], ["O", 0.4427, 0.4463, 0.6375], ["Ta", 0.646, 0.4111, 0.929], ["Ta", 0.8471, 0.3155, 0.8833], ["O", 0.2462, 0.8801, 0.7906], ["O", 0.0129, 0.3109, 0.8643], ["Ta", 0.8787, 0.5144, 0.7061], ["O", 0.0392, 0.6368, 0.8144], ["O", 0.6813, 0.1583, 0.8789], ["Ta", 0.8808, 0.434, 0.8116], ["O", 0.4859, 0.6471, 0.9735], ["O", 0.8833, 0.704, 0.959], ["O", 0.1468, 0.357, 0.6437], ["O", 0.7981, 0.4241, 0.9069], ["Ta", 0.4591, 0.8466, 0.7173], ["O", 0.4975, 0.2745, 0.9099], ["Ta", 0.9719, 0.3167, 0.6634], ["O", 0.3267, 0.2497, 0.8614], ["O", 0.6787, 0.593, 0.9142], ["O", 0.8643, 0.1518, 0.6368], ["Ta", 0.6216, 0.4143, 0.7638]]}, "structure_after_r2scan": {"lattice_angstrom": [[9.567, 5.524, 0.0], [-9.567, 5.524, 0.0], [0.0, 0.0, 46.614]], "sites_fractional": [["Ga", 0.9926, 0.4945, 0.6015], ["Ga", 0.1638, 0.8335, 0.6023], ["Ga", 0.9959, 0.9977, 0.6018], ["Ga", 0.1631, 0.3357, 0.6032], ["Ga", 0.3293, 0.6672, 0.6015], ["Ga", 0.3292, 0.1638, 0.6027], ["Ga", 0.4964, 0.4965, 0.601], ["Ga", 0.6644, 0.8327, 0.6005], ["Ga", 0.5009, 0.008, 0.6045], ["Ga", 0.6639, 0.3352, 0.5976], ["Ga", 0.8321, 0.6656, 0.6008], ["Ga", 0.8335, 0.1634, 0.5996], ["N", 0.1605, 0.6648, 0.5891], ["N", 0.332, 0.9979, 0.5886], ["N", 0.1631, 0.1683, 0.5897], ["N", 0.3298, 0.4996, 0.588], ["N", 0.4969, 0.8375, 0.5895], ["N", 0.492, 0.3297, 0.5869], ["N", 0.6636, 0.664, 0.5883], ["N", 0.8318, 0.997, 0.5865], ["N", 0.6669, 0.1664, 0.588], ["N", 0.8326, 0.5016, 0.5867], ["N", 0.9998, 0.8339, 0.5875], ["N", 0.9994, 0.3321, 0.5873], ["Ga", 0.1657, 0.6667, 0.5467], ["Ga", 0.3336, 0.9998, 0.5467], ["Ga", 0.1663, 0.1674, 0.547], ["Ga", 0.3323, 0.4994, 0.5463], ["Ga", 0.4994, 0.8347, 0.5469], ["Ga", 0.4977, 0.3326, 0.5456], ["Ga", 0.6664, 0.6661, 0.5462], ["Ga", 0.8338, 0.9996, 0.5455], ["Ga", 0.6662, 0.1654, 0.546], ["Ga", 0.8343, 0.5011, 0.5454], ["Ga", 0.0005, 0.8339, 0.5461], ["Ga", 0.0007, 0.3334, 0.5459], ["N", 0.0, 0.5, 0.5325], ["N", 0.1667, 0.8333, 0.5325], ["N", 0.0, 0.0, 0.5325], ["N", 0.1667, 0.3333, 0.5325], ["N", 0.3333, 0.6667, 0.5325], ["N", 0.3333, 0.1667, 0.5325], ["N", 0.5, 0.5, 0.5325], ["N", 0.6667, 0.8333, 0.5325], ["N", 0.5, 0.0, 0.5325], ["N", 0.6667, 0.3333, 0.5325], ["N", 0.8333, 0.6667, 0.5325], ["N", 0.8333, 0.1667, 0.5325], ["Ga", 0.0, 0.5, 0.4905], ["Ga", 0.1667, 0.8333, 0.4905], ["Ga", 0.0, 0.0, 0.4905], ["Ga", 0.1667, 0.3333, 0.4905], ["Ga", 0.3333, 0.6667, 0.4905], ["Ga", 0.3333, 0.1667, 0.4905], ["Ga", 0.5, 0.5, 0.4905], ["Ga", 0.6667, 0.8333, 0.4905], ["Ga", 0.5, 0.0, 0.4905], ["Ga", 0.6667, 0.3333, 0.4905], ["Ga", 0.8333, 0.6667, 0.4905], ["Ga", 0.8333, 0.1667, 0.4905], ["N", 0.1667, 0.6667, 0.4767], ["N", 0.3333, 1.0, 0.4767], ["N", 0.1667, 0.1667, 0.4767], ["N", 0.3333, 0.5, 0.4767], ["N", 0.5, 0.8333, 0.4767], ["N", 0.5, 0.3333, 0.4767], ["N", 0.6667, 0.6667, 0.4767], ["N", 0.8333, 1.0, 0.4767], ["N", 0.6667, 0.1667, 0.4767], ["N", 0.8333, 0.5, 0.4767], ["N", 0.0, 0.8333, 0.4767], ["N", 1.0, 0.3333, 0.4767], ["Ga", 0.1667, 0.6667, 0.4348], ["Ga", 0.3333, 1.0, 0.4348], ["Ga", 0.1667, 0.1667, 0.4348], ["Ga", 0.3333, 0.5, 0.4348], ["Ga", 0.5, 0.8333, 0.4348], ["Ga", 0.5, 0.3333, 0.4348], ["Ga", 0.6667, 0.6667, 0.4348], ["Ga", 0.8333, 1.0, 0.4348], ["Ga", 0.6667, 0.1667, 0.4348], ["Ga", 0.8333, 0.5, 0.4348], ["Ga", 0.0, 0.8333, 0.4348], ["Ga", 1.0, 0.3333, 0.4348], ["N", 0.0, 0.5, 0.421], ["N", 0.1667, 0.8333, 0.421], ["N", 0.0, 0.0, 0.421], ["N", 0.1667, 0.3333, 0.421], ["N", 0.3333, 0.6667, 0.421], ["N", 0.3333, 0.1667, 0.421], ["N", 0.5, 0.5, 0.421], ["N", 0.6667, 0.8333, 0.421], ["N", 0.5, 0.0, 0.421], ["N", 0.6667, 0.3333, 0.421], ["N", 0.8333, 0.6667, 0.421], ["N", 0.8333, 0.1667, 0.421], ["Ga", 0.0, 0.5, 0.379], ["Ga", 0.1667, 0.8333, 0.379], ["Ga", 0.0, 0.0, 0.379], ["Ga", 0.1667, 0.3333, 0.379], ["Ga", 0.3333, 0.6667, 0.379], ["Ga", 0.3333, 0.1667, 0.379], ["Ga", 0.5, 0.5, 0.379], ["Ga", 0.6667, 0.8333, 0.379], ["Ga", 0.5, 0.0, 0.379], ["Ga", 0.6667, 0.3333, 0.379], ["Ga", 0.8333, 0.6667, 0.379], ["Ga", 0.8333, 0.1667, 0.379], ["N", 0.1667, 0.6667, 0.3653], ["N", 0.3333, 1.0, 0.3653], ["N", 0.1667, 0.1667, 0.3653], ["N", 0.3333, 0.5, 0.3653], ["N", 0.5, 0.8333, 0.3653], ["N", 0.5, 0.3333, 0.3653], ["N", 0.6667, 0.6667, 0.3653], ["N", 0.8333, 1.0, 0.3653], ["N", 0.6667, 0.1667, 0.3653], ["N", 0.8333, 0.5, 0.3653], ["N", 0.0, 0.8333, 0.3653], ["N", 1.0, 0.3333, 0.3653], ["H", 0.3333, 1.0, 0.3434], ["H", 0.1667, 0.1667, 0.3434], ["H", 0.3333, 0.5, 0.3434], ["H", 0.5, 0.8333, 0.3434], ["H", 0.6667, 0.6667, 0.3434], ["H", 0.6667, 0.1667, 0.3434], ["H", 0.8333, 0.5, 0.3434], ["H", 0.0, 0.8333, 0.3434], ["H", 1.0, 0.3333, 0.3434], ["Ga", 0.0049, 0.505, 0.0015], ["Ga", 0.1715, 0.8359, 0.0019], ["Ga", 0.0049, 0.0002, 0.9993], ["Ga", 0.168, 0.3308, 0.0027], ["Ga", 0.3459, 0.6597, 0.9983], ["Ga", 0.3406, 0.1731, 0.0021], ["Ga", 0.5078, 0.5049, 0.9979], ["Ga", 0.6708, 0.8306, 0.9986], ["Ga", 0.4942, 0.9903, 0.9978], ["Ga", 0.6691, 0.3353, 0.9987], ["Ga", 0.8396, 0.6699, 0.9978], ["Ga", 0.8333, 0.1677, 0.0064], ["N", 0.1725, 0.6695, 0.0145], ["N", 0.3388, 0.0046, 0.014], ["N", 0.1672, 0.1638, 0.0145], ["N", 0.3323, 0.4922, 0.0153], ["N", 0.5056, 0.8324, 0.0131], ["N", 0.5065, 0.3377, 0.0143], ["N", 0.6767, 0.67, 0.0139], ["N", 0.8386, 0.002, 0.0128], ["N", 0.6623, 0.1612, 0.0125], ["N", 0.836, 0.5025, 0.013], ["N", 0.0033, 0.8359, 0.0137], ["N", 0.0007, 0.3336, 0.0149], ["Ga", 0.1681, 0.6673, 0.0556], ["Ga", 0.3344, 0.0007, 0.0557], ["Ga", 0.1666, 0.166, 0.0561], ["Ga", 0.3342, 0.5001, 0.056], ["Ga", 0.5003, 0.8327, 0.0549], ["Ga", 0.5012, 0.3353, 0.0555], ["Ga", 0.6679, 0.6664, 0.055], ["Ga", 0.8337, 0.998, 0.0558], ["Ga", 0.6635, 0.1657, 0.0555], ["Ga", 0.8332, 0.5012, 0.055], ["Ga", 0.9996, 0.8328, 0.0554], ["Ga", 0.0015, 0.335, 0.0568], ["N", 0.0, 0.5, 0.0694], ["N", 0.1667, 0.8333, 0.0694], ["N", 0.0, 0.0, 0.0694], ["N", 0.1667, 0.3333, 0.0694], ["N", 0.3333, 0.6667, 0.0694], ["N", 0.3333, 0.1667, 0.0694], ["N", 0.5, 0.5, 0.0694], ["N", 0.6667, 0.8333, 0.0694], ["N", 0.5, 0.0, 0.0694], ["N", 0.6667, 0.3333, 0.0694], ["N", 0.8333, 0.6667, 0.0694], ["N", 0.8333, 0.1667, 0.0694], ["Ga", 0.0, 0.5, 0.1114], ["Ga", 0.1667, 0.8333, 0.1114], ["Ga", 0.0, 0.0, 0.1114], ["Ga", 0.1667, 0.3333, 0.1114], ["Ga", 0.3333, 0.6667, 0.1114], ["Ga", 0.3333, 0.1667, 0.1114], ["Ga", 0.5, 0.5, 0.1114], ["Ga", 0.6667, 0.8333, 0.1114], ["Ga", 0.5, 0.0, 0.1114], ["Ga", 0.6667, 0.3333, 0.1114], ["Ga", 0.8333, 0.6667, 0.1114], ["Ga", 0.8333, 0.1667, 0.1114], ["N", 0.1667, 0.6667, 0.1252], ["N", 0.3333, 1.0, 0.1252], ["N", 0.1667, 0.1667, 0.1252], ["N", 0.3333, 0.5, 0.1252], ["N", 0.5, 0.8333, 0.1252], ["N", 0.5, 0.3333, 0.1252], ["N", 0.6667, 0.6667, 0.1252], ["N", 0.8333, 1.0, 0.1252], ["N", 0.6667, 0.1667, 0.1252], ["N", 0.8333, 0.5, 0.1252], ["N", 0.0, 0.8333, 0.1252], ["N", 1.0, 0.3333, 0.1252], ["Ga", 0.1667, 0.6667, 0.1671], ["Ga", 0.3333, 1.0, 0.1671], ["Ga", 0.1667, 0.1667, 0.1671], ["Ga", 0.3333, 0.5, 0.1671], ["Ga", 0.5, 0.8333, 0.1671], ["Ga", 0.5, 0.3333, 0.1671], ["Ga", 0.6667, 0.6667, 0.1671], ["Ga", 0.8333, 1.0, 0.1671], ["Ga", 0.6667, 0.1667, 0.1671], ["Ga", 0.8333, 0.5, 0.1671], ["Ga", 0.0, 0.8333, 0.1671], ["Ga", 1.0, 0.3333, 0.1671], ["N", 0.0, 0.5, 0.1809], ["N", 0.1667, 0.8333, 0.1809], ["N", 0.0, 0.0, 0.1809], ["N", 0.1667, 0.3333, 0.1809], ["N", 0.3333, 0.6667, 0.1809], ["N", 0.3333, 0.1667, 0.1809], ["N", 0.5, 0.5, 0.1809], ["N", 0.6667, 0.8333, 0.1809], ["N", 0.5, 0.0, 0.1809], ["N", 0.6667, 0.3333, 0.1809], ["N", 0.8333, 0.6667, 0.1809], ["N", 0.8333, 0.1667, 0.1809], ["Ga", 0.0, 0.5, 0.2229], ["Ga", 0.1667, 0.8333, 0.2229], ["Ga", 0.0, 0.0, 0.2229], ["Ga", 0.1667, 0.3333, 0.2229], ["Ga", 0.3333, 0.6667, 0.2229], ["Ga", 0.3333, 0.1667, 0.2229], ["Ga", 0.5, 0.5, 0.2229], ["Ga", 0.6667, 0.8333, 0.2229], ["Ga", 0.5, 0.0, 0.2229], ["Ga", 0.6667, 0.3333, 0.2229], ["Ga", 0.8333, 0.6667, 0.2229], ["Ga", 0.8333, 0.1667, 0.2229], ["N", 0.1667, 0.6667, 0.2366], ["N", 0.3333, 1.0, 0.2366], ["N", 0.1667, 0.1667, 0.2366], ["N", 0.3333, 0.5, 0.2366], ["N", 0.5, 0.8333, 0.2366], ["N", 0.5, 0.3333, 0.2366], ["N", 0.6667, 0.6667, 0.2366], ["N", 0.8333, 1.0, 0.2366], ["N", 0.6667, 0.1667, 0.2366], ["N", 0.8333, 0.5, 0.2366], ["N", 0.0, 0.8333, 0.2366], ["N", 1.0, 0.3333, 0.2366], ["H", 0.3333, 1.0, 0.2585], ["H", 0.1667, 0.1667, 0.2585], ["H", 0.3333, 0.5, 0.2585], ["H", 0.5, 0.8333, 0.2585], ["H", 0.6667, 0.6667, 0.2585], ["H", 0.6667, 0.1667, 0.2585], ["H", 0.8333, 0.5, 0.2585], ["H", 0.0, 0.8333, 0.2585], ["H", 1.0, 0.3333, 0.2585], ["O", 0.2935, 0.4148, 0.6979], ["O", 0.0019, 0.4355, 0.698], ["O", 0.648, 0.3513, 0.6356], ["Ta", 0.3504, 0.5214, 0.6612], ["O", 0.3813, 0.8566, 0.9023], ["Ta", 0.6806, 0.8546, 0.7655], ["O", 0.0173, 0.9383, 0.8126], ["O", 0.3418, 0.6757, 0.7319], ["O", 0.5215, 0.7633, 0.8549], ["O", 0.7618, 0.4916, 0.7962], ["O", 0.1526, 0.9701, 0.6891], ["O", 0.4667, 0.6693, 0.6879], ["Ta", 0.379, 0.6832, 0.8834], ["O", 0.2447, 0.3628, 0.8244], ["O", 0.682, 0.8533, 0.6392], ["O", 0.8718, 0.8742, 0.6885], ["Ta", 0.6108, 0.6742, 0.9415], ["Ta", 0.3172, 0.0077, 0.6689], ["O", 0.1812, 0.8616, 0.9623], ["O", 0.9642, 0.1561, 0.6855], ["O", 0.9918, 0.4693, 0.9629], ["O", 0.3145, 0.6612, 0.8061], ["O", 0.728, 0.8439, 0.9601], ["O", 0.3793, 0.8925, 0.6917], ["O", 0.3172, 0.6461, 0.6405], ["O", 0.1791, 0.0666, 0.7561], ["O", 0.8716, 0.4378, 0.8506], ["O", 0.3261, 0.4971, 0.8741], ["Ta", 0.1984, 0.1652, 0.9385], ["O", 0.4416, 0.9251, 0.9605], ["O", 0.6678, 0.9495, 0.6924], ["O", 0.0487, 0.4253, 0.7922], ["O", 0.7002, 0.4247, 0.6887], ["O", 0.9565, 0.3087, 0.9175], ["Ta", 0.1844, 0.0058, 0.7922], ["O", 0.1587, 0.8456, 0.643], ["O", 0.2054, 0.0282, 0.917], ["O", 0.5998, 0.503, 0.962], ["O", 0.3104, 0.1294, 0.641], ["O", 0.5909, 0.7295, 0.7338], ["La", 0.564, 0.0784, 0.799], ["O", 0.5535, 0.5433, 0.8375], ["O", 0.5627, 0.2631, 0.837], ["O", 0.6645, 0.6984, 0.7877], ["O", 0.2195, 0.5837, 0.9135], ["O", 0.9604, 0.4411, 0.6393], ["Ta", 0.4546, 0.3407, 0.8298], ["O", 0.8182, 0.4977, 0.7423], ["Ta", 0.105, 0.4367, 0.9392], ["O", 0.8596, 0.9695, 0.7542], ["Ta", 0.1868, 0.3068, 0.8675], ["O", 0.1899, 0.284, 0.9094], ["O", 0.1527, 0.3192, 0.9623], ["O", 0.3206, 0.1576, 0.8106], ["O", 0.7718, 0.2365, 0.6787], ["O", 0.9523, 0.849, 0.8961], ["O", 0.8032, 0.8077, 0.8465], ["La", 0.0425, 0.0643, 0.7214], ["O", 0.6785, 0.316, 0.9605], ["O", 0.8618, 0.6816, 0.6397], ["O", 0.5047, 0.7092, 0.9151], ["O", 0.6433, 0.9, 0.8039], ["Ta", 0.4107, 0.5405, 0.7272], ["O", 0.3431, 0.2188, 0.9635], ["O", 0.1529, 0.877, 0.8512], ["O", 0.2562, 0.6387, 0.963], ["O", 0.4514, 0.1655, 0.6902], ["O", 0.4833, 0.4023, 0.7898], ["Ta", 0.2318, 0.7741, 0.8278], ["O", 0.0671, 0.0954, 0.8624], ["Ta", 0.6169, 0.2451, 0.6673], ["O", 0.9736, 0.9691, 0.6411], ["O", 0.5716, 0.2402, 0.7619], ["Ta", 0.6352, 0.7343, 0.828], ["Ta", 0.0021, 0.911, 0.8559], ["O", 0.2302, 0.6734, 0.8598], ["Ta", 0.0265, 0.8344, 0.9322], ["O", 0.5357, 0.4729, 0.7344], ["La", 0.439, 0.0884, 0.8781], ["Ta", 0.9846, 0.8204, 0.6641], ["Ta", 0.805, 0.9786, 0.6658], ["Ta", 0.2874, 0.7905, 0.9388], ["O", 0.2926, 0.4495, 0.7596], ["O", 0.0396, 0.0157, 0.9582], ["O", 0.1054, 0.7354, 0.918], ["Ta", 0.2307, 0.476, 0.7956], ["O", 0.7878, 0.2545, 0.8034], ["O", 0.5662, 0.9374, 0.7495], ["O", 0.967, 0.6887, 0.6943], ["O", 0.4124, 0.9455, 0.8366], ["O", 0.5072, 0.0581, 0.6439], ["O", 0.4695, 0.4867, 0.6405], ["Ta", 0.6559, 0.4131, 0.9293], ["Ta", 0.858, 0.3228, 0.8831], ["O", 0.26, 0.889, 0.7902], ["O", 0.0232, 0.3171, 0.8646], ["Ta", 0.8729, 0.5035, 0.7056], ["O", 0.0516, 0.6449, 0.8133], ["O", 0.6945, 0.1638, 0.8791], ["Ta", 0.8908, 0.445, 0.8111], ["O", 0.4739, 0.6242, 0.9714], ["O", 0.8891, 0.7113, 0.9583], ["O", 0.1577, 0.3616, 0.645], ["O", 0.8099, 0.433, 0.9068], ["Ta", 0.4872, 0.8362, 0.7131], ["O", 0.505, 0.2743, 0.9112], ["Ta", 0.9737, 0.318, 0.6652], ["O", 0.3417, 0.2591, 0.8632], ["O", 0.6761, 0.5898, 0.9141], ["O", 0.8573, 0.1474, 0.6386], ["Ta", 0.6245, 0.4209, 0.7648]]}, "definitions": "The barrier for holes is the channel's valence edge less the insulator's, and that for electrons is the insulator's conduction edge less the channel's. By our own rule, the glass's valence edge passes over one filled level for every 20 anions, which in oxides usually puts it 0.2 to 0.7 eV under the highest, and with nitrogen can put it further. Its conduction edge passes over up to as many empty levels that are spread over fewer than ten atoms.", "run_times": ["r²SCAN and HSE06 on the channel's crystal (4 atoms): 11 s on 16 vCPUs (Intel Xeon).", "melt, quench and vibrations of the glass with PET-MAD, 6 runs (102 atoms): 1,970 to 2,643 s each on 4 vCPUs (AMD EPYC).", "r²SCAN relaxation of the glass in the DFT code, 6 runs (102 atoms): 142 to 890 s each on 16 vCPUs (AMD EPYC, Intel Xeon).", "levels of the glass in the DFT code, once with HSE06 and twice with dielectric-dependent PBE0, 6 runs (102 atoms): 246 to 553 s each on 16 vCPUs (AMD EPYC).", "melt and quench of the insulator on the channel with PET-MAD, 10 runs (279 atoms): 1,236 to 3,667 s each on 16 vCPUs (AMD EPYC).", "r²SCAN relaxation of the stack in the DFT code, 10 runs (369 atoms): 382 to 1,884 s each on 16 vCPUs (AMD EPYC, Intel Xeon)."]}